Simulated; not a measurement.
{"formula": "Y3ScGa2", "space_group": "Ibam", "property": "a calculation that gave no result", "of": {"calculation": "magnetocrystalline anisotropy", "settings": {"functional": "r2SCAN", "self-consistent": false}}, "method": {"name": "magnetocrystalline anisotropy, for the crystal as relaxed in r²SCAN", "program": "dft"}, "notes": ["The remaining notes are on the crystal's structure and ground state.", "r²SCAN can give a metal moments that are too large, or that the real one lacks, and can choose the wrong order."], "structure": {"cell": {"a": 6.253, "b": 15.656, "c": 6.23}, "sites": [["Y", "4a", 0, 0, 0.25], ["Y", "8j", 0.2414, 0.3193, 0], ["Sc", "4b", 0.5, 0, 0.25], ["Ga", "8j", 0.2404, 0.6279, 0]], "relaxed_in": "r²SCAN", "starting_structure": "a calculated one from the Alexandria database"}, "ground_state": {"method": "r²SCAN", "program": "dft", "energy_above_hull_meV_per_atom": 64, "magnetic_order": "ferromagnetic"}, "notes_on_the_results": {"notes": ["The anisotropy is not settled, since the spins' response to spin–orbit coupling could not be solved."]}, "run_times": {"this_calculation": ["r²SCAN single point with force-theorem magnetic anisotropy, stopped by an error, 2 runs (12 atoms, 144 k-points, spin-polarised): 69 s to 1.8 min each on 16 vCPUs (AMD EPYC)."]}}